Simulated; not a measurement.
{"molecule": "SnH3(NEt2)", "what": "The cross section and rate for the ionisation of (diethylamido)trihydridotin by electrons, with its polarisability, in the gas", "formula": "C4H13NSn", "ligands": {"NEt2": "diethylamido"}, "about": "Each species is calculated as one molecule in vacuum, in its lowest form found. Molecules are chosen to fill series, and some have never been made.", "series": ["The ions of MH3(NEt2), in the gas", "The ions of Sn(NEt2)X3, in the gas", "The ions of SnH3X, in the gas"], "method": {"structure": "The lowest form found of the neutral, a singlet, from starts that the learned potential OrbMol-v2 proposed. It was relaxed in ωB97X-D3(BJ), in PySCF.", "cross_section": "The binary-encounter-Bethe (BEB) model of Kim and Rudd (Phys. Rev. A 50, 3954), a formula with no fitted constant, on the binding and kinetic energies of Hartree–Fock orbitals from PySCF 2.15.1. Those are in def2-TZVP. The level with the largest share (98%) of the orbital that ωB97X-D3(BJ)'s ion lacks is moved to ωB97M-V's vertical ionisation energy, as is any that lies above that, and the others keep Hartree–Fock's energies, which are often too deep. The rates depend strongly on those levels, so they're rougher than the peak. It's the total over all the ions that a collision gives, but leaves out excitation followed by autoionisation. Orbitals of like energies are listed together. Atoms beyond Ne have that basis uncontracted, and SBKJC core potentials, after Huo and Kim (Chem. Phys. Lett. 319, 576). Ionisation from those cores is left out.", "on_G₀W₀'s_levels": "The same sum, on ωB97X-D3(BJ)'s orbitals in that basis, with their binding energies from PySCF's G₀W₀ (density-fitted, by analytic continuation), and with no level moved. Each estimates a band of the photoelectron spectrum, without spin–orbit coupling, though beyond about 20 eV a real band often breaks up into satellites. Levels that DFT puts deeper than 40 eV only keep DFT's energies, and are marked so. A level's make-up is Löwdin's, in the free atoms' orbitals.", "dipole_and_polarisability": "ωB97M-V without its VV10 term, in PySCF, with all electrons in x2c-TZVPPall and diffuse functions. The polarisability is the electronic part alone, from the dipole in small static fields."}, "checks_against_measurements": ["On 13 measured peak cross sections of main-group molecules (etchants, CO2 and halides of Si, Ga, Ge and Sn), BEB on Hartree–Fock's levels is off by a mean of 1.54 Å² (20.6%), and it misses the limits that were set beforehand (20% in values, 50% in their differences, and 85% of those with the right sign). Its mean signed error is -9.8%, and its largest is 3.71 Å². Its differences between related molecules are 38% off, and 10 of the 11 that are clearly not zero have the right sign. On those 13, BEB on G₀W₀'s levels is off by 22.7%, and misses the limits too. On 7 more (alcohols, oxides of nitrogen and C2H2), which are too few to judge, the two are off by 12.5% and 20.6%, or 16.1% and 19.5% with a rough value for SiMe4.", "The rates, and the cross sections away from the peak, aren't checked.", "On 240 measured photoelectron bands up to 20 eV, of 50 small closed-shell molecules with no metal (matched in order), G₀W₀ is off by a mean of 0.24 eV (1.6%) and at most 1.0 eV, which passes the limit of 3% that was set beforehand. On 58 measured first bands of closed shells, many with heavy atoms, G₀W₀ is off by a mean of 0.15 eV (1.3%) and at most 0.5 eV, which passes the limit of 3% that was set beforehand. Radicals' aren't checked.", "On 16 measured polarisabilities (of hydrides, halides, three metallocenes and OsO4), ωB97M-V is off by a mean of 0.31 Å³ (3.6%), which passes the limit of 6% that was set beforehand, as do its trends. It had no case like this one, so this counts as unchecked."], "vertical_ionisation_energy_eV": {"ωB97M-V": 7.86, "PBE0-D3(BJ)": 7.69, "r²SCAN-D4": 7.61, "B2GP-PLYP-D3(BJ)": 7.85, "CCSD(T)": 7.94}, "Hartree–Fock_orbitals_[binding_eV,kinetic_eV,electrons]": [[9.2, 41.2, 2, "moved to the ionisation energy"], [11.7, 30.7, 2], [12.1, 13.6, 2], [12.3, 17.4, 2], [12.9, 34.1, 2], [13.4, 31.4, 2], [13.9, 29.6, 2], [14.5, 29.9, 4], [15.3, 29.2, 2], [16.5, 21.8, 2], [16.8, 26.1, 2], [17.2, 27.0, 2], [18.3, 19.6, 2], [21.5, 32.3, 2], [23.0, 35.7, 2], [26.0, 38.5, 2], [27.9, 36.0, 2], [32.1, 44.4, 2], [305.7, 435.9, 8], [422.5, 601.9, 2]], "BEB_cross_section_Å²": {"8 eV": 0.027, "10 eV": 0.433, "12 eV": 0.834, "15 eV": 2.59, "20 eV": 6.63, "30 eV": 12.5, "50 eV": 17.1, "70 eV": 18.0, "100 eV": 17.3, "200 eV": 13.5, "500 eV": 7.77, "1000 eV": 4.68}, "its_peak": {"eV": 70, "Å²": 18.0}, "BEB_rate_coefficient_for_Maxwellian_electrons_m³_per_s": {"kT = 2 eV": {"value": 6e-16, "with_the_methods'_highest_and_lowest_ionisation_energies": [5.7e-16, 6.8e-16]}, "kT = 3 eV": {"value": 4.1e-15, "with_the_methods'_highest_and_lowest_ionisation_energies": [4e-15, 4.4e-15]}, "kT = 5 eV": {"value": 2.5e-14, "with_the_methods'_highest_and_lowest_ionisation_energies": [2.4e-14, 2.6e-14]}, "kT = 10 eV": {"value": 1.3e-13, "with_the_methods'_highest_and_lowest_ionisation_energies": [1.3e-13, 1.3e-13]}}, "on_G₀W₀'s_levels": {"G₀W₀_levels_[binding_eV,kinetic_eV,electrons,make-up]": [[8.2, 42.6, 2, "69% N 2p"], [11.1, 32.8, 2, "31% N 2p, 30% H 1s"], [11.7, 14.4, 2, "61% H 1s, 32% Sn 5p"], [11.8, 16.9, 2, "57% H 1s, 28% Sn 5p"], [12.1, 33.2, 2, "49% C 2p, 35% H 1s"], [12.6, 32.1, 2, "56% C 2p, 34% H 1s"], [13.1, 30.2, 2, "55% C 2p, 38% H 1s"], [13.6, 30.7, 4, "58% C 2p, 29% H 1s"], [14.3, 30.1, 2, "62% C 2p, 25% H 1s"], [15.5, 24.9, 4, "55% C 2p, 28% H 1s"], [15.9, 27.8, 2, "55% C 2p, 21% H 1s"], [16.9, 20.7, 2, "34% H 1s, 28% Sn 5s"], [19.3, 30.5, 2, "28% H 1s, 24% C 2p"], [20.5, 36.6, 2, "37% C 2s, 32% H 1s"], [22.8, 39.5, 2, "42% C 2s, 27% H 1s"], [24.4, 36.9, 2, "57% C 2s, 25% H 1s"], [27.3, 44.9, 2, "39% N 2s, 31% C 2s"], [279.7, 435.5, 8, "99% C 1s", "DFT's"], [391.4, 601.4, 2, "100% N 1s", "DFT's"]], "BEB_cross_section_Å²": {"10 eV": 0.327, "12 eV": 0.839, "15 eV": 3.11, "20 eV": 7.75, "30 eV": 14.2, "50 eV": 19.0, "70 eV": 19.7, "100 eV": 18.9, "200 eV": 14.6, "500 eV": 8.37, "1000 eV": 5.02}, "its_peak": {"eV": 68, "Å²": 19.7}, "BEB_rate_coefficient_for_Maxwellian_electrons_m³_per_s": {"kT = 2 eV": 6e-16, "kT = 3 eV": 4.5e-15, "kT = 5 eV": 2.8e-14, "kT = 10 eV": 1.4e-13}, "agreement": "Its first level, at 8.18 eV, is 4% above ωB97M-V's vertical ionisation energy. Its peak is 10% above that on Hartree–Fock's levels, and its rate at kT = 3 eV is 10% above theirs."}, "in_ωB97M-V": {"dipole_moment_D": 0.55, "mean_polarisability_Å³": 14.9}, "atoms_in_ωB97X-D3(BJ)_Å": "Sn 0.000 0.000 0.000; H -1.243 0.372 -1.103; H 1.436 0.803 -0.479; H -0.439 0.449 1.584; C 1.982 -2.257 1.913; C 0.578 -2.558 1.381; N 0.266 -2.006 0.067; C 0.997 -2.632 -1.026; C 0.472 -2.195 -2.388; H 2.764 -2.652 1.246; H 2.142 -1.169 2.010; H 2.132 -2.706 2.908; H -0.169 -2.181 2.101; H 0.432 -3.654 1.337; H 0.880 -3.728 -0.930; H 2.089 -2.435 -0.984; H 0.658 -1.124 -2.576; H -0.612 -2.370 -2.462; H 0.974 -2.751 -3.196", "run_times": ["ωB97X-D3(BJ) relaxations of a neutral species, with its vibrations, and its single points in four functionals and with spin–orbit coupling, and its ions at that structure, its Hartree–Fock orbitals and its dipole in small fields, in PySCF (19 atoms): 757 s on 8 vCPUs (Intel Xeon).", "ωB97X-D3(BJ) single points of a neutral and its cation, with the neutral's Hartree–Fock orbitals and G0W0 levels, in PySCF (19 atoms): 95 s on 8 vCPUs (Intel Xeon)."]}